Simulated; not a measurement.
{"material": "amorphous SiO₂/largely crystalline HfO₂ with an oxide layer of 75% W and 25% Mo", "family": "dipole layers between amorphous silica and largely crystalline hafnia", "design": {"dopant": "W", "codopant": "Mo", "share": 25}, "added_cations_1e14_per_cm2": {"Mo": 1.81, "W": 5.44}, "method": "Learned potentials made this structure. NEP89 quenched the two films, and PET-MAD relaxed them, and then, with every mass set to 25 u, melted the middle of the stack at 5000 K, held it at 3200 K for 4.5 ps, cooled it to 1400 K in 9 ps and then to 100 K, and relaxed it. r²SCAN at 500 eV (PAW, Γ point, dipole correction) then relaxed it for up to 12 steps, towards 0.12 eV/Å. Atoms tagged 0 stayed where the potentials put them, and those tagged 2 moved as one body. The undoped stacks' and crystalline oxides' values were calculated beforehand in the DFT code, with the same PAW files. A threshold shift is the vacuum step of a blank, which is the same stack with a layer of HfO₂, less this stack's.", "check_against_measurements": "This method missed its check: for six elements, differences between mean shifts were 0.32 V off, where 0.25 was allowed and predicting no change gives 0.44. That supports a large change's direction, and not its size. The other quantities are unchecked. No measured shift was compared for Mo. No measured shift was compared for W.", "limits": "There is no silicon channel, gate metal or fixed charge, and the layer was put at the interface by hand. The potentials have no explicit long-range electrostatics. PET-MAD's energies favour large dipoles more than r²SCAN's do, so it probably exaggerates differences between layers. The slab's free faces can set its gap. The melt's height is fixed by an assumed volume for each oxide, which the added thickness mostly repeats.", "note": "This is one small glass. Its step scatters from glass to glass by 0.6 to 1.2 V, depending on the layer, so only the mean of many is a prediction. A state's shares are as the DFT code divides it among the atoms, and another division would give other shares.", "zero_of_the_shifts": "The blank only adds HfO₂ to HfO₂, which should shift nothing, yet its vacuum step lies 0.26 ± 0.05 V from that of the stack with no layer, for an unknown cause. So the zero of these shifts is unsure by about that much, and those from the blank were mostly more negative than the measured ones. This layer's mean shift is negative from the blank and positive from the stack with no layer, so the calculation doesn't show which way it moves a threshold.", "threshold_shift_of_all_cells_V": {"mean": -0.197, "standard_error": 0.074, "cells": 125, "mean_from_the_stack_with_no_layer": 0.069}, "r2SCAN": {"vacuum_step_hafnia_less_silica_eV": -2.083, "slab_gap_eV": 2.965, "highest_filled_state_shares": {"O": 0.97, "Si": 0.0, "Hf": 0.0, "W": 0.0, "Mo": 0.02}, "lowest_empty_state_shares": {"O": 0.37, "Si": 0.0, "Hf": 0.07, "W": 0.44, "Mo": 0.11}, "threshold_shift_V": 1.107, "largest_force_left_eV_per_angstrom": 0.1, "dopants": {"Mo": {"effective_coordination_number": 3.59, "oxygen_bond_angstrom": 1.773, "share_of_its_oxygens_on_Si": 0.12, "share_of_its_oxygens_on_Hf": 0.5}, "W": {"effective_coordination_number": 4.06, "oxygen_bond_angstrom": 1.808, "share_of_its_oxygens_on_Si": 0.12, "share_of_its_oxygens_on_Hf": 0.52}}, "Si_O_Si_bridges": 46, "oxygens_on_one_Si": 4, "O_O_bonds": 0}, "structure_from_the_learned_potentials": {"cell_angstrom": [10.5, 10.5, 31.0], "elements": "O O O O O O Si O Si Si Si O O O O O Si Si Si O O O O O O Si Si Si O O O Si O O O O Si O O O O Si O O O O Si Si O O Si Si O O Si O O O O O Si Si Si Si O O O Si O O O Si O O Hf O O Hf O Hf O O O Hf O Hf O O O O Hf O Hf Hf Hf Hf O O O O O O Hf O O O Hf O Hf O O O O Hf O O Hf Hf O O O Hf O O Hf O Hf O O O Hf Hf O O O Hf Hf O O O O Hf O O O O W O W Mo O O W W O O O O O O O O O O O O W O O O W Mo O O O O", "tags": "10111001101101000101001001100010000101111001000010001111001111100101010121112212222122111221211121121122211112112222121221122112211122122111222111111111111111111111111111111111", "positions_angstrom": [[7.834, 2.493, 10.08], [5.072, 6.774, 6.582], [3.896, 6.628, 10.653], [7.66, 5.055, 11.338], [0.35, 8.906, 12.578], [7.881, 7.636, 6.245], [1.552, 8.604, 6.588], [6.037, 8.838, 10.904], [3.05, 5.564, 9.775], [4.148, 9.952, 6.42], [9.456, 2.199, 13.341], [2.116, 6.896, 12.576], [2.979, 3.093, 6.49], [3.662, 2.372, 12.457], [3.766, 5.393, 8.312], [9.77, 1.144, 8.677], [4.413, 2.364, 6.721], [5.597, 8.994, 12.474], [8.202, 1.289, 9.081], [3.256, 4.112, 10.511], [1.189, 4.68, 8.071], [5.832, 3.13, 6.413], [2.194, 0.206, 12.351], [2.469, 7.542, 7.452], [9.342, 5.638, 5.524], [0.583, 7.319, 12.821], [3.649, 0.805, 12.001], [9.357, 4.074, 5.971], [6.7, 7.83, 8.437], [0.802, 9.751, 7.451], [1.526, 6.217, 9.831], [0.252, 5.694, 8.932], [4.373, 0.968, 5.873], [9.897, 6.681, 7.932], [2.63, 5.498, 5.989], [8.269, 7.562, 10.408], [3.447, 0.871, 8.874], [10.28, 3.515, 13.966], [0.613, 10.121, 10.238], [5.755, 3.384, 11.424], [9.98, 6.487, 12.002], [7.42, 2.819, 6.693], [1.883, 1.278, 8.691], [4.129, 5.096, 12.739], [0.444, 3.66, 5.883], [4.423, 2.023, 8.31], [1.805, 4.212, 6.615], [0.62, 0.262, 8.691], [8.171, 2.799, 12.587], [3.784, 10.035, 8.013], [9.432, 7.019, 6.392], [6.34, 7.835, 6.859], [4.831, 10.428, 12.664], [9.612, 5.159, 9.894], [7.201, 8.66, 9.792], [0.199, 5.006, 16.741], [8.34, 2.939, 5.285], [7.462, 1.465, 7.626], [4.554, 7.808, 12.861], [3.834, 0.661, 10.403], [4.214, 3.755, 11.802], [8.813, 6.125, 10.945], [3.686, 6.612, 12.27], [3.541, 6.37, 7.037], [8.438, 3.956, 7.369], [7.772, 10.208, 9.531], [2.795, 9.296, 5.715], [7.363, 3.451, 11.338], [5.598, 9.187, 6.295], [10.249, 1.097, 12.411], [0.24, 7.899, 5.848], [0.704, 10.339, 11.868], [7.659, 3.019, 23.697], [5.616, 10.337, 19.283], [9.832, 6.414, 21.246], [4.928, 4.82, 18.434], [7.658, 10.02, 23.698], [3.82, 1.265, 24.194], [1.046, 1.324, 21.737], [1.155, 6.514, 25.289], [7.702, 1.267, 25.654], [10.187, 6.516, 23.895], [10.186, 3.016, 23.897], [2.39, 2.78, 21.628], [2.449, 4.765, 25.665], [1.155, 3.014, 25.29], [3.703, 2.713, 19.954], [3.483, 4.612, 21.951], [6.309, 8.769, 21.559], [7.702, 4.767, 25.652], [6.409, 3.014, 25.284], [3.71, 1.272, 22.116], [9.072, 4.765, 24.182], [7.483, 2.805, 21.641], [4.963, 4.355, 20.387], [10.203, 1.462, 20.08], [0.009, 1.265, 25.71], [6.419, 0.954, 21.658], [6.298, 4.567, 21.897], [5.262, 1.264, 25.715], [3.202, 9.479, 16.973], [4.869, 6.398, 20.72], [1.155, 10.014, 25.29], [0.008, 4.766, 25.711], [2.408, 6.518, 23.708], [0.814, 0.046, 15.559], [8.073, 6.848, 18.339], [6.018, 7.175, 18.147], [8.115, 9.97, 21.351], [10.185, 10.014, 23.899], [0.854, 8.524, 18.115], [2.858, 10.167, 20.241], [4.933, 10.015, 23.902], [6.409, 6.514, 25.283], [2.45, 1.268, 25.666], [5.262, 8.264, 25.715], [4.866, 10.192, 21.204], [9.072, 1.265, 24.182], [8.94, 1.303, 22.069], [2.407, 3.019, 23.707], [7.66, 6.519, 23.697], [6.592, 6.726, 21.825], [8.941, 3.199, 20.266], [2.45, 8.267, 25.664], [3.821, 8.264, 24.192], [3.588, 6.59, 16.74], [0.95, 4.813, 18.895], [5.262, 4.764, 25.715], [7.701, 8.266, 25.652], [1.505, 0.787, 18.472], [2.722, 6.601, 21.254], [1.557, 9.767, 21.736], [0.008, 8.264, 25.712], [4.933, 3.015, 23.902], [1.194, 3.009, 19.878], [6.409, 10.014, 25.284], [9.073, 8.265, 24.182], [1.042, 5.288, 21.074], [6.501, 3.088, 19.826], [5.886, 7.086, 15.316], [4.934, 6.514, 23.9], [3.82, 4.764, 24.194], [2.407, 10.021, 23.708], [3.567, 8.472, 22.074], [7.912, 8.854, 19.127], [2.704, 5.647, 19.325], [2.323, 9.357, 18.421], [6.631, 9.624, 16.702], [7.998, 3.016, 18.523], [7.416, 7.577, 14.827], [7.098, 1.737, 17.568], [9.951, 6.171, 19.171], [0.498, 4.941, 14.989], [7.12, 10.305, 18.198], [8.868, 8.142, 22.084], [9.705, 2.567, 18.105], [0.33, 6.666, 14.345], [8.948, 1.435, 14.685], [2.162, 3.597, 17.535], [1.066, 7.813, 21.448], [9.008, 4.871, 22.176], [9.061, 10.46, 17.336], [2.143, 4.63, 14.853], [9.078, 9.015, 14.798], [7.822, 4.676, 17.921], [8.235, 0.828, 19.669], [9.61, 10.465, 15.63], [3.364, 7.948, 19.246], [10.249, 10.004, 20.697], [6.862, 8.863, 13.452], [2.77, 2.179, 18.383], [4.338, 6.546, 18.229], [7.8, 6.42, 20.387], [4.024, 1.579, 17.416], [8.004, 6.253, 13.939], [8.352, 7.277, 16.498]]}, "structure_after_r2SCAN": {"cell_angstrom": [10.5, 10.5, 31.0], "elements": "O O O O O O Si O Si Si Si O O O O O Si Si Si O O O O O O Si Si Si O O O Si O O O O Si O O O O Si O O O O Si Si O O Si Si O O Si O O O O O Si Si Si Si O O O Si O O O Si O O Hf O O Hf O Hf O O O Hf O Hf O O O O Hf O Hf Hf Hf Hf O O O O O O Hf O O O Hf O Hf O O O O Hf O O Hf Hf O O O Hf O O Hf O Hf O O O Hf Hf O O O Hf Hf O O O O Hf O O O O W O W Mo O O W W O O O O O O O O O O O O W O O O W Mo O O O O", "tags": "10111001101101000101001001100010000101111001000010001111001111100101010121112212222122111221211121121122211112112222121221122112211122122111222111111111111111111111111111111111", "positions_angstrom": [[7.815, 2.496, 10.055], [5.072, 6.774, 6.582], [3.879, 6.606, 10.648], [7.649, 4.994, 11.316], [0.345, 8.846, 12.569], [7.881, 7.636, 6.245], [1.552, 8.604, 6.588], [6.014, 8.838, 10.905], [3.03, 5.554, 9.763], [4.148, 9.952, 6.42], [9.312, 2.047, 13.301], [2.065, 6.797, 12.57], [2.979, 3.093, 6.49], [3.616, 2.362, 12.453], [3.766, 5.393, 8.312], [9.77, 1.144, 8.677], [4.413, 2.364, 6.721], [5.518, 8.982, 12.456], [8.202, 1.289, 9.081], [3.201, 4.1, 10.502], [1.189, 4.68, 8.071], [5.832, 3.13, 6.413], [2.141, 0.204, 12.34], [2.469, 7.542, 7.452], [9.342, 5.638, 5.524], [0.545, 7.253, 12.816], [3.602, 0.798, 11.999], [9.357, 4.074, 5.971], [6.7, 7.83, 8.437], [0.802, 9.751, 7.451], [1.517, 6.227, 9.821], [0.252, 5.694, 8.932], [4.373, 0.968, 5.873], [9.897, 6.681, 7.932], [2.63, 5.498, 5.989], [8.23, 7.532, 10.416], [3.447, 0.871, 8.874], [10.126, 3.377, 13.89], [0.605, 10.08, 10.217], [5.693, 3.365, 11.364], [9.954, 6.444, 11.967], [7.42, 2.819, 6.693], [1.883, 1.278, 8.691], [4.109, 5.074, 12.728], [0.444, 3.66, 5.883], [4.423, 2.023, 8.31], [1.805, 4.212, 6.615], [0.62, 0.262, 8.691], [8.024, 2.666, 12.568], [3.784, 10.035, 8.013], [9.432, 7.019, 6.392], [6.34, 7.835, 6.859], [4.788, 10.427, 12.668], [9.6, 5.139, 9.866], [7.186, 8.654, 9.799], [-0.008, 4.78, 16.622], [8.34, 2.939, 5.285], [7.462, 1.465, 7.626], [4.441, 7.828, 12.826], [3.814, 0.656, 10.406], [4.166, 3.737, 11.785], [8.78, 6.085, 10.92], [3.64, 6.579, 12.258], [3.541, 6.37, 7.037], [8.438, 3.956, 7.369], [7.77, 10.199, 9.537], [2.795, 9.296, 5.715], [7.299, 3.409, 11.317], [5.598, 9.187, 6.295], [10.152, 0.993, 12.369], [0.24, 7.899, 5.848], [0.67, 10.279, 11.845], [7.307, 2.52, 23.5], [5.29, 9.861, 19.068], [9.505, 5.936, 21.079], [4.584, 4.351, 18.232], [7.307, 9.522, 23.501], [3.468, 0.767, 23.997], [0.688, 0.84, 21.55], [0.803, 6.016, 25.092], [7.351, 0.769, 25.457], [9.835, 6.018, 23.698], [9.834, 2.518, 23.7], [2.032, 2.291, 21.428], [2.098, 4.266, 25.468], [0.804, 2.516, 25.093], [3.347, 2.214, 19.749], [3.145, 4.11, 21.758], [5.965, 8.265, 21.342], [7.35, 4.268, 25.456], [6.058, 2.515, 25.087], [3.348, 0.768, 21.916], [8.721, 4.267, 23.985], [7.13, 2.29, 21.437], [4.611, 3.856, 20.173], [9.872, 0.976, 19.867], [-0.343, 0.766, 25.513], [6.065, 0.445, 21.464], [5.95, 4.068, 21.693], [4.911, 0.765, 25.518], [2.91, 9.035, 16.791], [4.532, 5.899, 20.509], [0.804, 9.515, 25.093], [-0.344, 4.267, 25.514], [2.057, 6.02, 23.511], [0.63, -0.158, 15.569], [7.786, 6.404, 18.165], [5.73, 6.711, 17.957], [7.764, 9.471, 21.146], [9.833, 9.516, 23.702], [0.567, 8.016, 17.856], [2.514, 9.672, 20.053], [4.582, 9.516, 23.705], [6.057, 6.015, 25.086], [2.098, 0.77, 25.47], [4.91, 7.765, 25.518], [4.525, 9.683, 20.988], [8.721, 0.767, 23.985], [8.589, 0.806, 21.88], [2.056, 2.521, 23.51], [7.308, 6.02, 23.5], [6.239, 6.209, 21.63], [8.588, 2.729, 20.07], [2.098, 7.768, 25.467], [3.47, 7.766, 23.996], [3.332, 6.175, 16.548], [0.632, 4.364, 18.712], [4.91, 4.266, 25.518], [7.35, 7.768, 25.455], [1.181, 0.305, 18.299], [2.386, 6.112, 21.069], [1.21, 9.293, 21.539], [-0.344, 7.765, 25.515], [4.582, 2.516, 23.705], [0.846, 2.537, 19.689], [6.058, 9.515, 25.087], [8.721, 7.766, 23.985], [0.714, 4.812, 20.902], [6.156, 2.613, 19.622], [5.708, 6.76, 15.096], [4.582, 6.015, 23.704], [3.468, 4.266, 23.997], [2.056, 9.522, 23.511], [3.237, 7.974, 21.882], [7.59, 8.423, 18.969], [2.383, 5.176, 19.142], [2.004, 8.878, 18.217], [6.396, 9.176, 16.502], [7.663, 2.588, 18.333], [7.234, 7.369, 14.727], [6.774, 1.295, 17.38], [9.628, 5.715, 19.019], [0.369, 4.792, 14.882], [6.821, 9.872, 18.013], [8.544, 7.671, 21.898], [9.364, 2.142, 17.901], [0.258, 6.55, 14.315], [8.807, 1.232, 14.621], [1.771, 3.127, 17.336], [0.737, 7.336, 21.257], [8.67, 4.386, 21.983], [8.786, 10.078, 17.244], [2.007, 4.439, 14.772], [8.981, 8.787, 14.699], [7.48, 4.248, 17.721], [7.876, 0.389, 19.509], [9.426, 10.232, 15.566], [3.058, 7.476, 19.053], [9.92, 9.526, 20.465], [6.743, 8.781, 13.478], [2.42, 1.713, 18.163], [4.052, 6.097, 18.047], [7.465, 5.962, 20.207], [3.666, 1.146, 17.174], [7.928, 6.149, 13.77], [8.142, 6.984, 16.383]]}, "run_times": ["melt and quench of 2 cells with the learned potential PET-MAD, 64 runs (176 atoms): 2,081 to 5,469 s each on 4 vCPUs (AMD EPYC, Intel Xeon).", "r²SCAN relaxation, 127 runs (176 atoms): 154 to 815 s each on 16 vCPUs (AMD EPYC, Intel Xeon).", "HSE06 single point, 4 runs (176 atoms): 682 to 804 s each on 16 vCPUs (AMD EPYC, Intel Xeon)."]}